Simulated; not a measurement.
{"formula": "AgCdMnCl6", "space_group": "P-31c", "property": "relaxed structure and formation energy", "method": {"name": "r²SCAN+U (U = 1.7 eV on Mn)", "program": "dft", "known_error": "On oxides and halides with a U in our tests, it missed measured formation enthalpies by 0.03 eV per atom and volumes by 1% on average. Its competing phases and elements may have used any of our builds. Put on one zero, their energies agreed within 0.13 meV per atom in nine of ten, but about one magnetic run in fifty ended in another state."}, "notes": ["A learned potential took the relaxation's first steps, and DFT finished it. No distortion of lower symmetry was looked for, except any that an order of spins or orbitals brings, so the crystal may be unstable against one.", "The hull is built from a list of measured and predicted phases of these elements, in the same method. Most of those were relaxed by a learned potential and then loosely by DFT, which in a few left the potential's cell as it was.", "The energies of the metals with a U, and of O₂, F₂ and Cl₂, each have a shift that is fitted to measured formation enthalpies.", "The states at the Fermi level are averaged over about 0.1 eV.", "The formation energy is relative to fcc Ag, hcp Cd, Mn's fitted energy and Cl₂'s fitted energy.", "Our list of phases has no other structure of this formula, so none was compared.", "r²SCAN+U can choose the wrong magnetic order, or give one to a crystal that really has none."], "caution": "Some of these results are doubtful; see the notes after them.", "values": {"formation_energy_eV_per_atom": -1.145, "energy_above_hull_meV_per_atom": 26, "band_gap_eV": 0.0, "states_at_fermi_level_per_eV_per_atom": 0.25, "unenhanced_sommerfeld_coefficient_mJ_per_K2_per_mol_of_atoms": 0.59, "density_g_per_cm3": 3.86, "volume_Å3_per_atom": 23.3, "magnetic_order": "ferromagnetic", "kind_of_order_is_decided_in_this_method": true, "net_moment_μB_per_formula_unit": 4.0, "dimensions_of_bonding": 3, "is_polar": false, "nearest_neighbours_Å": {"Mn–Cl": 2.46, "Cd–Cl": 2.63, "Ag–Cl": 2.68}, "neighbours": {"Ag": "6 Cl at 2.68 Å [AgCl₆ octahedron]", "Cd": "6 Cl at 2.63 Å [CdCl₆ octahedron, angles 83 to 94°]", "Mn": "6 Cl at 2.46 Å [MnCl₆ octahedron]", "Cl": "1 Mn at 2.46 Å, 1 Cd at 2.63 Å and 1 Ag at 2.68 Å"}, "shortest_distances_of_other_pairs_Å": {"Cd–Mn": 3.72}, "lowest_mixture_of_other_formulas": [{"formula": "CdCl2", "space_group": "R-3m", "share_of_atoms": 0.333, "formation_energy_eV_per_atom": -1.362, "structure_is_from": "the Materials Project"}, {"formula": "Ag3Cl5", "space_group": "C2/m", "share_of_atoms": 0.296, "formation_energy_eV_per_atom": -0.569, "structure_is_by_analogy": true}, {"formula": "MnCl2", "space_group": "R-3m", "share_of_atoms": 0.222, "formation_energy_eV_per_atom": -1.637, "structure_is_from": "the Materials Project"}, {"formula": "MnCl3", "space_group": "P-1", "share_of_atoms": 0.148, "formation_energy_eV_per_atom": -1.249, "structure_is_by_analogy": true}], "energy_above_that_mixture_meV_per_atom": 26}, "structure": {"cell": {"a": 6.439, "c": 11.678}, "sites": [["Ag", "2b", 0, 0, 0], ["Cd", "2c", "1/3", "2/3", 0.25], ["Mn", "2d", "2/3", "1/3", 0.25], ["Cl", "12i", 0.0214, 0.3543, 0.6287]], "relaxed_in": "r²SCAN+U (U = 1.7 eV on Mn)", "before_relaxation": {"source": "a calculated one from the Alexandria database", "space_group": "P-31c", "cell": {"a": 6.486, "c": 11.859}, "sites": [["Ag", "2b", 0, 0, 0], ["Cd", "2c", "1/3", "2/3", 0.25], ["Mn", "2d", "2/3", "1/3", 0.25], ["Cl", "12i", 0.0296, 0.3647, 0.6317]]}}, "notes_on_the_results": {"notes": ["Through its 6 Cl, Ag shares corners with 6 Cd and 6 Mn. Through its 6 Cl, Cd shares edges with 3 Mn, and corners with 6 Ag. Through its 6 Cl, Mn shares edges with 3 Cd, and corners with 6 Ag.", "The Mn ions lie on a symmetry axis and, by a rough count from the net moment, may have their d level partly filled. Uniform strains that split it led to no clearly lower state, but no run started from a Jahn–Teller distortion that alternates from ion to ion. So r²SCAN+U could have missed a gap that needs such a distortion, or an order of the orbitals or charges.", "Occupations of the d shells' natural orbitals, out of 1 for each spin, with U = 1.7 eV on Mn: Mn, majority 1.00 × 3, 0.90 × 2 and minority 0.14 × 2, 0.04 × 3.", "The electrons with a U may settle in several states, and this is the lowest that a search found in this cell.", "It has no gap, as the valence and conduction bands overlap, by at least 0.21 eV.", "The crystal comes out as a metal with its U, which suits insulators: a U favours moments, and an order of charges or orbitals that would open a gap can be missed."]}, "run_times": {"relaxation_and_ground_state": ["The learned potential PET-OMat, first guess at the structure, which DFT may not use (18 atoms): 15 s on 4 vCPUs (AMD EPYC).", "r²SCAN+U single point, 12 runs (18 atoms, spin-polarised): from 13 s (18 k-points, light settings) to 60 s (32 k-points) on 4 vCPUs (Intel Xeon), summing to 6.6 min.", "r²SCAN+U single point, 12 runs (spin-polarised): from 8 s (18 atoms, 48 k-points, light settings) to 2.7 min (36 atoms, 108 k-points) on 16 vCPUs, summing to 11 min.", "r²SCAN+U search for the lowest filling of the orbitals, 3 runs (spin-polarised, light settings): from 22 s (18 atoms, 12 k-points) to 2.1 min (36 atoms, 4 k-points) on 4 vCPUs (Intel Xeon), summing to 2.9 min.", "r²SCAN+U relaxation, 4 runs (spin-polarised): from 33 s (18 atoms, 144 k-points, 5 steps) to 6.5 min (36 atoms, 54 k-points, 12 steps) on 16 vCPUs, summing to 12 min.", "r²SCAN+U single point with band energies, 5 runs (18 atoms, 320 k-points, spin-polarised): from 28 s (bands at 30 k-points) to 74 s (bands at 72 k-points) on 16 vCPUs (Intel Xeon), summing to 4.5 min.", "Together these used 7.9 vCPU-hours."]}}